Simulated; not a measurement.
{"formula": "Y2Pd7Al12", "space_group": "P-6", "property": "Bader charges", "method": {"name": "r²SCAN, with Bader's analysis of the density", "program": "our DFT code", "known_error": "In our tests on over 100 crystals, our DFT code's and VASP's mean charges of an element differed by 0.01 e in the median, and by about 0.3 e at most, in perchlorates, where our DFT code's match a calculation with all the electrons."}, "notes": ["Sites are numbered by element in the order of the structure's list, and are given only where an element's atoms differ by 0.05 e or more.", "A Bader charge is not an oxidation state: in a salt it's usually smaller, and in an alloy it also counts how the atoms share the space.", "Our own script averages the atoms' charges, and gives any maximum of the density on a bond between two like atoms of a non-metal or metalloid to those atoms.", "Electrons between the atoms, as in an electride, count as an atom's unless the density has a maximum there."], "structure": {"cell": {"a": 9.824, "c": 4.175}, "sites": [["Y", "1a", 0, 0, 0], ["Y", "1d", "1/3", "2/3", 0.5], ["Pd", "1e", "2/3", "1/3", 0], ["Pd", "3j", 0.0199, 0.4631, 0], ["Pd", "3k", 0.2445, 0.2387, 0.5], ["Al", "3j", 0.1545, 0.7675, 0], ["Al", "3j", 0.3733, 0.2034, 0], ["Al", "3k", 0.0151, 0.2815, 0.5], ["Al", "3k", 0.5448, 0.4126, 0.5]], "relaxed_in": "r²SCAN", "starting_structure": "a calculated one from the Alexandria database"}, "values": {"mean_charges_e": {"Y": 1.72, "Pd": -3.0, "Al": 1.46}, "charges_of_unlike_sites_e": {"Y1": 1.75, "Y2": 1.7, "Pd1": -2.78, "Pd2": -2.58, "Pd3": -3.48, "Al1": 1.32, "Al2": 1.62, "Al3": 1.4, "Al4": 1.5}, "mean_basin_volumes_Å3": {"Y": 16.4, "Pd": 29.6, "Al": 9.1}}, "ground_state": {"method": "r²SCAN", "program": "our DFT code", "energy_above_hull_meV_per_atom": 31, "magnetic_order": "none"}, "run_times": {"this_property": ["Our DFT code, r²SCAN single point with Bader charges (21 atoms, 300 k-points): 26 s on 16 vCPUs (AMD EPYC)."]}}